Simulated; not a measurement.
{"material": "amorphous SiO₂/largely crystalline HfO₂ with an oxide layer of 50% Tb and 50% Tm", "family": "dipole layers between amorphous silica and largely crystalline hafnia", "design": {"dopant": "Tb", "codopant": "Tm", "share": 50}, "added_cations_1e14_per_cm2": {"Tb": 3.63, "Tm": 3.63}, "method": "Learned potentials made this structure. NEP89 quenched the two films, and PET-MAD relaxed them, and then, with every mass set to 25 u, melted the middle of the stack at 5000 K, held it at 3200 K for 4.5 ps, cooled it to 1400 K in 9 ps and then to 100 K, and relaxed it. r²SCAN in our DFT code at 500 eV (PAW, Γ point, dipole correction) then relaxed it for up to 12 steps, towards 0.12 eV/Å. Atoms tagged 0 stayed where the potentials put them, and those tagged 2 moved as one body. The undoped stacks' and crystalline oxides' values were calculated beforehand in our DFT code, with the same PAW files. A threshold shift is the vacuum step of a blank, which is the same stack with a layer of HfO₂, less this stack's. The learned potential is poor for open 4f shells, so it melted Y in place of Tb, and only the DFT relaxation tells the two apart. There Tb is trivalent, with its 4f electrons held in the core, so their levels are left out of the gap. The learned potential is poor for open 4f shells, so it melted Lu in place of Tm, and only the DFT relaxation tells the two apart. There Tm is trivalent, with its 4f electrons held in the core, so their levels are left out of the gap.", "check_against_measurements": "This method missed its check: for six elements, differences between mean shifts were 0.32 V off, where 0.25 was allowed and predicting no change gives 0.44. That supports a large change's direction, and not its size. The other quantities are unchecked. No measured shift was compared for Tb. No measured shift was compared for Tm.", "limits": "There is no silicon channel, gate metal or fixed charge, and the layer was put at the interface by hand. The potentials have no explicit long-range electrostatics. PET-MAD's energies favour large dipoles more than r²SCAN's do, so it probably exaggerates differences between layers. The slab's free faces can set its gap. The melt's height is fixed by an assumed volume for each oxide, which the added thickness mostly repeats.", "note": "This is one small glass. Its step scatters from glass to glass by 0.6 to 1.2 V, depending on the layer, so only the mean of many is a prediction. A state's shares are as our DFT code divides it among the atoms, and another division would give other shares.", "caution": "Some of these results are doubtful; see the notes after them.", "zero_of_the_shifts": "The blank only adds HfO₂ to HfO₂, which should shift nothing, yet its vacuum step lies 0.26 ± 0.05 V from that of the stack with no layer, for an unknown cause. So the zero of these shifts is unsure by about that much, and those from the blank were mostly more negative than the measured ones.", "threshold_shift_of_all_cells_V": {"mean": -0.295, "standard_error": 0.077, "cells": 128, "mean_from_the_stack_with_no_layer": -0.03}, "r2SCAN": {"vacuum_step_hafnia_less_silica_eV": -1.725, "slab_gap_eV": 3.92, "highest_filled_state_shares": {"O": 0.94, "Si": 0.01, "Hf": 0.03, "Tm": 0.01, "Tb": 0.01}, "lowest_empty_state_shares": {"O": 0.4, "Si": 0.0, "Hf": 0.6, "Tm": 0.0, "Tb": 0.0}, "threshold_shift_V": 0.623, "largest_force_left_eV_per_angstrom": 0.099, "dopants": {"Tb": {"effective_coordination_number": 5.33, "oxygen_bond_angstrom": 2.277, "share_of_its_oxygens_on_Si": 0.32, "share_of_its_oxygens_on_Hf": 0.64}, "Tm": {"effective_coordination_number": 5.02, "oxygen_bond_angstrom": 2.215, "share_of_its_oxygens_on_Si": 0.4, "share_of_its_oxygens_on_Hf": 0.4}}, "Si_O_Si_bridges": 42, "oxygens_on_one_Si": 12, "O_O_bonds": 0}, "structure_from_the_learned_potentials": {"cell_angstrom": [10.5, 10.5, 29.0], "elements": "O Si O Si O O Si Si O Si O Si O O O O Si O O O O Si Si O O O Si O O O O O Si O O O O Si O O O O Si O O Si Si Si O O O Si O O Si O O O O O O Si Si O O O O O Si Si Si Si O O O O O Hf O Hf O Hf O O O O Hf O O O Hf O O O Hf Hf O O O O O Hf O O O Hf O O O O O Hf Hf Hf Hf Hf Hf O O Hf O O O O Hf Hf O Hf O O Hf O Hf O O O O Hf Hf Hf O O O O O Tm Tm Tm O O O O Tb O O O O Tb O O O Tm Tb Tb", "tags": "11000111100000111010100001100110101010001001010000001100100111111111110012121112111122121221121111122122122212211212212221221212222211112212121111111111111111111111", "positions_angstrom": [[3.375, 3.081, 12.564], [8.97, 8.515, 15.398], [5.775, 4.204, 5.563], [0.482, 7.724, 6.206], [7.397, 4.171, 7.573], [2.622, 3.73, 10.006], [5.605, 8.981, 11.084], [2.217, 6.918, 12.182], [7.893, 5.029, 13.979], [7.151, 4.893, 6.126], [1.87, 5.605, 8.442], [2.647, 4.184, 8.452], [4.549, 8.046, 6.464], [10.038, 4.964, 7.438], [6.931, 2.627, 9.666], [0.808, 3.658, 13.82], [6.6, 6.544, 9.697], [0.224, 9.252, 5.662], [7.841, 7.516, 9.381], [6.677, 8.81, 7.577], [10.211, 7.669, 14.849], [1.114, 0.074, 6.115], [10.056, 5.0, 5.807], [2.691, 8.866, 8.368], [0.391, 0.531, 7.483], [0.696, 6.318, 12.434], [3.465, 4.095, 11.365], [0.072, 7.45, 7.782], [1.223, 1.496, 5.334], [10.229, 5.994, 9.947], [0.588, 1.975, 11.828], [8.544, 4.627, 5.302], [2.672, 9.166, 9.982], [0.797, 4.043, 5.326], [3.169, 5.641, 11.861], [3.434, 2.932, 5.618], [6.727, 9.739, 10.15], [5.918, 7.465, 7.095], [4.088, 4.281, 7.717], [10.306, 6.548, 5.324], [5.787, 7.309, 10.93], [8.363, 1.619, 7.668], [0.286, 5.98, 8.463], [9.877, 0.902, 9.872], [2.669, 10.062, 6.168], [7.584, 3.474, 13.723], [9.507, 0.617, 8.29], [7.537, 9.067, 8.923], [5.611, 6.534, 8.388], [2.092, 7.518, 6.154], [8.942, 9.605, 8.395], [4.738, 3.371, 6.52], [0.255, 9.986, 12.305], [1.79, 10.49, 10.26], [7.131, 2.637, 8.058], [1.788, 3.089, 7.58], [9.71, 4.294, 11.812], [5.706, 2.26, 7.291], [6.842, 6.506, 6.158], [6.893, 3.316, 12.249], [5.853, 9.098, 12.663], [0.452, 0.508, 11.082], [6.5, 3.742, 10.757], [7.167, 5.168, 10.303], [4.96, 4.129, 10.73], [2.172, 7.887, 10.863], [4.194, 9.458, 10.498], [9.274, 10.082, 15.361], [10.318, 3.077, 12.696], [9.88, 5.9, 11.513], [1.808, 2.898, 5.942], [3.081, 8.616, 6.802], [5.08, 8.505, 16.313], [2.006, 9.042, 23.694], [5.652, 0.55, 16.342], [5.507, 9.04, 23.69], [3.613, 0.392, 17.936], [0.133, 6.574, 19.581], [5.459, 0.146, 19.992], [3.757, 2.642, 23.256], [2.045, 5.793, 19.968], [3.727, 1.54, 19.59], [0.199, 0.194, 17.944], [7.669, 2.468, 17.522], [3.76, 4.112, 21.865], [7.259, 4.111, 21.874], [5.685, 2.474, 16.611], [2.015, 6.599, 23.638], [0.61, 8.272, 18.689], [0.256, 4.115, 21.877], [7.256, 2.638, 23.26], [8.823, 7.825, 19.713], [5.433, 2.411, 18.767], [9.006, 6.598, 23.645], [3.841, 6.623, 19.444], [9.193, 9.343, 18.488], [6.658, 2.789, 14.862], [2.654, 7.688, 13.554], [3.602, 8.51, 18.863], [2.01, 3.791, 23.686], [7.261, 1.386, 21.674], [5.347, 9.688, 18.041], [3.765, 6.64, 21.679], [0.249, 1.389, 21.679], [7.421, 5.539, 17.711], [5.509, 5.229, 22.162], [0.254, 9.36, 21.88], [7.26, 6.638, 21.683], [6.125, 7.748, 18.478], [3.755, 9.36, 21.873], [9.005, 3.789, 23.694], [9.052, 4.081, 17.965], [0.349, 1.658, 19.453], [3.758, 7.891, 23.266], [2.023, 9.561, 17.99], [0.256, 7.894, 23.273], [9.007, 5.23, 22.169], [1.968, 0.246, 19.993], [5.508, 1.346, 23.626], [7.257, 7.89, 23.27], [3.756, 1.385, 21.674], [9.086, 0.204, 20.034], [7.259, 9.358, 21.875], [5.508, 6.596, 23.639], [6.572, 7.042, 16.443], [0.255, 2.642, 23.264], [3.766, 2.991, 16.21], [5.508, 10.474, 22.157], [0.259, 6.641, 21.688], [9.005, 9.041, 23.698], [2.005, 10.477, 22.162], [5.504, 3.788, 23.686], [7.272, 6.467, 19.559], [5.428, 6.276, 15.047], [0.212, 2.749, 17.708], [8.959, 5.309, 19.989], [2.005, 1.35, 23.63], [9.005, 10.478, 22.163], [7.349, 1.494, 19.402], [2.01, 5.231, 22.164], [7.354, 10.3, 18.233], [9.003, 1.347, 23.637], [1.008, 1.152, 15.059], [5.496, 5.575, 20.055], [7.505, 7.996, 14.787], [3.287, 6.923, 15.621], [2.644, 2.332, 14.358], [10.445, 5.455, 14.771], [2.197, 2.791, 19.368], [8.54, 8.083, 16.952], [3.662, 5.872, 17.649], [0.162, 5.406, 18.01], [2.102, 4.236, 17.498], [3.238, 0.252, 14.026], [2.203, 8.8, 16.192], [9.385, 4.069, 16.0], [8.665, 6.781, 12.026], [9.683, 1.757, 15.821], [8.984, 2.54, 13.592], [9.021, 2.689, 19.633], [1.839, 5.403, 15.654], [1.225, 9.672, 14.222], [6.837, 6.733, 13.085], [5.029, 9.912, 14.54]]}, "structure_after_r2SCAN": {"cell_angstrom": [10.5, 10.5, 29.0], "elements": "O Si O Si O O Si Si O Si O Si O O O O Si O O O O Si Si O O O Si O O O O O Si O O O O Si O O O O Si O O Si Si Si O O O Si O O Si O O O O O O Si Si O O O O O Si Si Si Si O O O O O Hf O Hf O Hf O O O O Hf O O O Hf O O O Hf Hf O O O O O Hf O O O Hf O O O O O Hf Hf Hf Hf Hf Hf O O Hf O O O O Hf Hf O Hf O O Hf O Hf O O O O Hf Hf Hf O O O O O Tm Tm Tm O O O O Tb O O O O Tb O O O Tm Tb Tb", "tags": "11000111100000111010100001100110101010001001010000001100100111111111110012121112111122121221121111122122122212211212212221221212222211112212121111111111111111111111", "positions_angstrom": [[3.358, 3.247, 12.577], [8.895, 8.659, 15.352], [5.775, 4.204, 5.563], [0.482, 7.724, 6.206], [7.397, 4.171, 7.573], [2.608, 3.72, 10.0], [5.562, 9.038, 11.02], [2.178, 6.989, 12.062], [7.76, 5.079, 13.811], [7.151, 4.893, 6.126], [1.87, 5.605, 8.442], [2.647, 4.184, 8.452], [4.549, 8.046, 6.464], [10.038, 4.964, 7.438], [6.909, 2.643, 9.648], [0.73, 3.696, 13.866], [6.586, 6.563, 9.692], [0.224, 9.252, 5.662], [7.835, 7.528, 9.397], [6.677, 8.81, 7.577], [10.186, 7.974, 14.71], [1.114, 0.074, 6.115], [10.056, 5.0, 5.807], [2.691, 8.866, 8.368], [0.391, 0.531, 7.483], [0.694, 6.345, 12.401], [3.454, 4.181, 11.319], [0.072, 7.45, 7.782], [1.223, 1.496, 5.334], [10.204, 5.991, 9.932], [0.561, 2.062, 11.798], [8.544, 4.627, 5.302], [2.623, 9.235, 9.944], [0.797, 4.043, 5.326], [3.154, 5.75, 11.711], [3.434, 2.932, 5.618], [6.69, 9.784, 10.093], [5.918, 7.465, 7.095], [4.088, 4.281, 7.717], [10.306, 6.548, 5.324], [5.74, 7.365, 10.876], [8.363, 1.619, 7.668], [0.286, 5.98, 8.463], [9.848, 0.964, 9.853], [2.669, 10.062, 6.168], [7.516, 3.516, 13.614], [9.507, 0.617, 8.29], [7.537, 9.067, 8.923], [5.611, 6.534, 8.388], [2.092, 7.518, 6.154], [8.942, 9.605, 8.395], [4.738, 3.371, 6.52], [0.228, 10.06, 12.233], [1.774, 10.583, 10.21], [7.131, 2.637, 8.058], [1.788, 3.089, 7.58], [9.677, 4.36, 11.829], [5.706, 2.26, 7.291], [6.842, 6.506, 6.158], [6.86, 3.221, 12.156], [5.862, 9.176, 12.579], [0.437, 0.596, 11.036], [6.472, 3.768, 10.715], [7.162, 5.204, 10.332], [4.945, 4.197, 10.687], [2.043, 7.96, 10.768], [4.133, 9.505, 10.494], [9.039, 10.215, 15.761], [10.277, 3.132, 12.695], [9.855, 5.953, 11.49], [1.808, 2.898, 5.942], [3.081, 8.616, 6.802], [5.087, 8.792, 16.065], [1.967, 9.318, 23.435], [5.611, 0.859, 16.3], [5.467, 9.316, 23.431], [3.537, 0.683, 17.702], [0.069, 6.904, 19.307], [5.38, 0.419, 19.761], [3.718, 2.918, 22.997], [2.014, 6.075, 19.632], [3.671, 1.82, 19.353], [0.18, 0.543, 17.706], [7.639, 2.683, 17.346], [3.72, 4.388, 21.606], [7.219, 4.387, 21.615], [5.626, 2.778, 16.513], [1.976, 6.875, 23.379], [0.541, 8.59, 18.409], [0.217, 4.391, 21.618], [7.217, 2.914, 23.002], [8.775, 8.131, 19.434], [5.404, 2.718, 18.627], [8.967, 6.874, 23.386], [3.86, 6.935, 19.2], [9.136, 9.644, 18.124], [6.54, 2.841, 14.709], [2.637, 7.812, 13.383], [3.523, 8.811, 18.646], [1.971, 4.066, 23.427], [7.221, 1.662, 21.415], [5.256, 9.938, 17.844], [3.726, 6.916, 21.421], [0.21, 1.665, 21.42], [7.28, 5.706, 17.541], [5.47, 5.505, 21.903], [0.215, 9.636, 21.621], [7.22, 6.914, 21.424], [5.978, 7.971, 18.301], [3.716, 9.636, 21.614], [8.965, 4.065, 23.435], [8.977, 4.35, 17.775], [0.302, 1.932, 19.253], [3.719, 8.167, 23.008], [1.965, 9.859, 17.736], [0.217, 8.169, 23.014], [8.967, 5.506, 21.911], [1.924, 0.513, 19.762], [5.469, 1.622, 23.367], [7.218, 8.166, 23.011], [3.716, 1.661, 21.415], [9.076, 0.463, 19.755], [7.22, 9.634, 21.617], [5.469, 6.872, 23.38], [6.482, 7.241, 16.296], [0.216, 2.918, 23.005], [3.686, 3.241, 16.141], [5.468, 10.75, 21.898], [0.219, 6.917, 21.429], [8.965, 9.317, 23.439], [1.966, 10.753, 21.904], [5.465, 4.064, 23.428], [7.25, 6.756, 19.328], [5.4, 6.447, 14.873], [0.2, 3.081, 17.536], [8.932, 5.597, 19.746], [1.966, 1.626, 23.372], [8.966, 10.754, 21.905], [7.32, 1.726, 19.186], [1.97, 5.507, 21.905], [7.265, 10.484, 18.08], [8.964, 1.623, 23.378], [0.99, 1.138, 14.923], [5.471, 5.842, 19.835], [7.472, 8.199, 14.64], [3.308, 7.137, 15.417], [2.606, 2.447, 14.342], [10.429, 5.675, 14.657], [2.146, 3.072, 19.219], [8.465, 8.038, 16.834], [3.728, 6.166, 17.415], [0.054, 5.748, 17.725], [2.056, 4.592, 17.432], [3.339, 0.406, 13.929], [2.2, 8.964, 16.012], [9.285, 4.287, 15.822], [8.694, 6.884, 12.013], [9.738, 1.946, 15.763], [8.927, 2.578, 13.544], [8.976, 2.963, 19.441], [1.815, 5.653, 15.494], [1.394, 9.733, 14.032], [6.786, 6.859, 12.988], [5.264, 10.301, 14.381]]}, "notes_on_the_results": {"known_limit": "Where our DFT code holds a lanthanide's 4f shell in the core, it uses pslibrary's PAW files with an added f projector. That projector was set by agreement with VASP, so a repeat in VASP isn't wholly independent. "}, "run_times": ["melt and quench of 2 cells with the learned potential PET-MAD, 64 runs (164 atoms): 1,967 to 5,433 s each on 4 vCPUs (AMD EPYC, Intel Xeon).", "r²SCAN relaxation in our DFT code, 128 runs (164 atoms): 155 to 978 s each on 16 vCPUs (AMD EPYC, Intel Xeon).", "HSE06 single point in our DFT code, 4 runs (164 atoms): 608 to 1,750 s each on 16 vCPUs (AMD EPYC, Intel Xeon)."]}